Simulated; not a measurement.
{"material": "amorphous SiO₂/largely crystalline HfO₂ with an oxide layer of 50% Ga and 50% Zr", "family": "dipole layers between amorphous silica and largely crystalline hafnia", "design": {"dopant": "Zr", "codopant": "Ga", "share": 50}, "added_cations_1e14_per_cm2": {"Ga": 3.63, "Zr": 3.63}, "method": "Learned potentials made this structure. NEP89 quenched the two films, and PET-MAD relaxed them, and then, with every mass set to 25 u, melted the middle of the stack at 5000 K, held it at 3200 K for 4.5 ps, cooled it to 1400 K in 9 ps and then to 100 K, and relaxed it. r²SCAN at 500 eV (PAW, Γ point, dipole correction) then relaxed it for up to 12 steps, towards 0.12 eV/Å. Atoms tagged 0 stayed where the potentials put them, and those tagged 2 moved as one body. The undoped stacks' and crystalline oxides' values were calculated beforehand in the DFT code, with the same PAW files. A threshold shift is the vacuum step of a blank, which is the same stack with a layer of HfO₂, less this stack's.", "check_against_measurements": "This method missed its check: for six elements, differences between mean shifts were 0.32 V off, where 0.25 was allowed and predicting no change gives 0.44. That supports a large change's direction, and not its size. The other quantities are unchecked. No measured shift was compared for Ga. No measured shift was compared for Zr.", "limits": "There is no silicon channel, gate metal or fixed charge, and the layer was put at the interface by hand. The potentials have no explicit long-range electrostatics. PET-MAD's energies favour large dipoles more than r²SCAN's do, so it probably exaggerates differences between layers. The slab's free faces can set its gap. The melt's height is fixed by an assumed volume for each oxide, which the added thickness mostly repeats.", "note": "This is one small glass. Its step scatters from glass to glass by 0.6 to 1.2 V, depending on the layer, so only the mean of many is a prediction. A state's shares are as the DFT code divides it among the atoms, and another division would give other shares.", "zero_of_the_shifts": "The blank only adds HfO₂ to HfO₂, which should shift nothing, yet its vacuum step lies 0.26 ± 0.05 V from that of the stack with no layer, for an unknown cause. So the zero of these shifts is unsure by about that much, and those from the blank were mostly more negative than the measured ones.", "threshold_shift_of_all_cells_V": {"mean": 0.006, "standard_error": 0.062, "cells": 125, "mean_from_the_stack_with_no_layer": 0.278}, "r2SCAN": {"vacuum_step_hafnia_less_silica_eV": -3.236, "slab_gap_eV": 3.083, "highest_filled_state_shares": {"O": 0.95, "Si": 0.04, "Hf": 0.0, "Ga": 0.0, "Zr": 0.01}, "lowest_empty_state_shares": {"O": 0.41, "Si": 0.0, "Hf": 0.54, "Ga": 0.05, "Zr": 0.0}, "threshold_shift_V": 1.411, "largest_force_left_eV_per_angstrom": 0.209, "dopants": {"Ga": {"effective_coordination_number": 4.32, "oxygen_bond_angstrom": 1.882, "share_of_its_oxygens_on_Si": 0.19, "share_of_its_oxygens_on_Hf": 0.88}, "Zr": {"effective_coordination_number": 4.28, "oxygen_bond_angstrom": 2.017, "share_of_its_oxygens_on_Si": 0.69, "share_of_its_oxygens_on_Hf": 0.25}}, "Si_O_Si_bridges": 38, "oxygens_on_one_Si": 20, "O_O_bonds": 0}, "structure_from_the_learned_potentials": {"cell_angstrom": [10.5, 10.5, 29.0], "elements": "O Si O O O O O O Si Si O O O Si O O O Si O O Si O O O Si Si O Si Si Si Si O O O O O O Si Si O Si O Si O O O O O Si Si O O O Si O O O Si O O Si O Si O O Si Si O O O O O Hf O O O Hf O O O O O O O O O Hf O Hf O O O O O O O Hf O O O O O Hf O Hf O O O Hf O Hf Hf Hf O O O Hf O Hf Hf O O O Hf Hf O Hf O Hf O O Hf O O O Hf O Hf Hf Hf O Hf O O O O O O O Ga O Zr Zr O O Ga Zr Ga O Ga O O Zr O O O", "tags": "1100001100011111010100011011000110001000100101011100010010010101011010002121112222112222121221221112211112122222121211112112212221221111121221111111111111111111111111", "positions_angstrom": [[10.04, 5.948, 12.955], [0.881, 1.027, 9.429], [7.84, 9.416, 5.754], [8.157, 5.403, 7.544], [1.144, 0.239, 6.001], [3.814, 4.537, 5.742], [7.121, 8.826, 10.268], [6.631, 0.956, 9.861], [5.002, 1.686, 6.277], [2.759, 5.348, 6.704], [5.724, 2.92, 5.531], [7.9, 3.014, 12.243], [4.656, 9.808, 10.212], [5.838, 2.282, 15.874], [7.35, 5.639, 11.805], [5.158, 6.911, 12.385], [7.448, 3.324, 9.052], [9.786, 7.433, 13.489], [1.737, 1.59, 8.123], [4.746, 1.544, 11.996], [8.158, 5.497, 5.916], [0.932, 2.723, 5.803], [3.029, 6.828, 6.123], [9.357, 4.877, 9.918], [8.4, 9.094, 11.26], [9.995, 9.21, 8.807], [9.71, 8.743, 10.325], [1.428, 2.44, 11.961], [6.322, 9.556, 6.32], [4.019, 7.942, 6.738], [8.679, 4.283, 8.594], [5.331, 5.758, 10.07], [8.691, 8.165, 12.569], [1.177, 5.092, 6.603], [6.14, 9.698, 7.938], [0.122, 8.522, 5.758], [0.469, 3.308, 13.014], [4.744, 5.787, 8.6], [5.435, 4.437, 5.985], [9.903, 0.354, 8.856], [5.758, 5.64, 11.634], [5.652, 0.36, 5.66], [0.051, 3.935, 6.381], [5.104, 4.265, 12.254], [9.838, 3.474, 7.776], [4.965, 3.083, 9.973], [8.956, 8.503, 7.794], [1.886, 0.016, 10.213], [1.147, 9.385, 14.948], [6.157, 2.347, 9.163], [4.578, 7.365, 8.175], [5.369, 8.294, 5.906], [9.338, 4.465, 5.427], [4.827, 7.86, 13.65], [8.583, 6.984, 5.516], [2.973, 9.179, 6.648], [0.553, 2.191, 10.573], [1.333, 9.26, 6.605], [5.412, 1.902, 7.822], [2.752, 3.331, 11.526], [9.041, 8.372, 6.172], [5.798, 3.913, 15.579], [1.845, 1.586, 6.503], [8.101, 0.034, 11.87], [5.596, 4.886, 7.547], [4.346, 3.051, 11.476], [6.109, 9.901, 9.555], [3.397, 1.702, 6.094], [0.656, 8.32, 13.798], [3.217, 5.222, 8.287], [0.969, 8.95, 8.162], [6.674, 5.241, 5.286], [6.468, 7.751, 23.287], [2.667, 9.35, 15.515], [10.424, 6.012, 23.66], [1.235, 5.926, 19.998], [8.025, 9.766, 18.483], [1.39, 2.305, 19.635], [2.366, 9.508, 23.708], [5.171, 9.5, 23.657], [2.685, 4.253, 21.884], [10.466, 4.264, 21.697], [0.463, 0.328, 14.809], [4.016, 7.845, 17.906], [2.367, 6.003, 23.702], [7.941, 0.754, 21.896], [6.467, 0.752, 23.284], [7.613, 9.505, 23.714], [0.348, 4.086, 19.629], [10.472, 0.755, 21.7], [2.056, 0.552, 17.897], [10.417, 2.516, 23.651], [2.691, 0.753, 21.892], [3.86, 9.01, 13.035], [5.222, 7.745, 21.699], [7.944, 7.758, 21.903], [2.409, 9.025, 17.474], [6.367, 6.025, 19.802], [0.486, 5.442, 15.711], [5.214, 4.25, 21.691], [2.361, 2.508, 23.702], [4.273, 4.983, 17.78], [2.797, 2.409, 17.649], [9.343, 9.457, 20.01], [5.191, 5.647, 16.112], [10.474, 7.769, 21.708], [2.157, 2.878, 15.872], [7.938, 4.259, 21.891], [3.805, 6.002, 22.174], [7.608, 2.505, 23.702], [9.056, 6.008, 22.187], [1.217, 4.257, 23.28], [0.567, 3.63, 15.082], [5.22, 0.747, 21.696], [1.511, 7.135, 17.81], [5.17, 5.996, 23.652], [5.127, 7.759, 19.559], [9.292, 2.554, 19.973], [0.157, 7.565, 19.586], [7.929, 5.982, 18.526], [5.166, 2.503, 23.65], [5.775, 1.543, 14.472], [0.467, 8.838, 16.387], [1.223, 7.758, 23.29], [1.218, 0.757, 23.285], [3.903, 6.009, 20.032], [3.807, 9.504, 22.179], [7.613, 6.001, 23.712], [9.051, 2.508, 22.177], [6.867, 0.743, 19.074], [10.423, 9.516, 23.671], [3.801, 2.504, 22.173], [4.337, 2.456, 19.818], [9.42, 4.496, 18.165], [4.359, 9.641, 19.977], [8.463, 2.688, 18.044], [9.141, 6.138, 20.137], [6.463, 4.252, 23.279], [0.452, 0.568, 19.513], [9.06, 9.508, 22.191], [2.692, 7.756, 21.896], [5.245, 4.362, 19.519], [1.353, 9.225, 19.411], [9.369, 7.378, 17.936], [6.92, 3.987, 18.485], [9.745, 2.677, 16.26], [7.27, 1.893, 16.628], [9.083, 7.35, 15.01], [8.34, 1.134, 14.171], [5.222, 0.791, 19.804], [4.648, 2.01, 17.003], [3.356, 10.384, 11.637], [9.217, 0.693, 15.707], [1.889, 4.2, 18.243], [9.527, 0.743, 18.03], [10.46, 7.011, 16.428], [6.961, 1.405, 12.758], [7.432, 8.056, 15.519], [4.294, 6.795, 14.817], [2.631, 5.858, 18.58], [6.898, 8.205, 18.823], [8.018, 9.552, 16.462], [9.008, 4.592, 11.826], [6.19, 8.48, 14.314], [2.048, 1.118, 12.616], [6.898, 6.557, 16.643]]}, "structure_after_r2SCAN": {"cell_angstrom": [10.5, 10.5, 29.0], "elements": "O Si O O O O O O Si Si O O O Si O O O Si O O Si O O O Si Si O Si Si Si Si O O O O O O Si Si O Si O Si O O O O O Si Si O O O Si O O O Si O O Si O Si O O Si Si O O O O O Hf O O O Hf O O O O O O O O O Hf O Hf O O O O O O O Hf O O O O O Hf O Hf O O O Hf O Hf Hf Hf O O O Hf O Hf Hf O O O Hf Hf O Hf O Hf O O Hf O O O Hf O Hf Hf Hf O Hf O O O O O O O Ga O Zr Zr O O Ga Zr Ga O Ga O O Zr O O O", "tags": "1100001100011111010100011011000110001000100101011100010010010101011010002121112222112222121221221112211112122222121211112112212221221111121221111111111111111111111111", "positions_angstrom": [[9.761, 5.614, 13.307], [0.835, 1.045, 9.38], [7.84, 9.416, 5.754], [8.157, 5.403, 7.544], [1.144, 0.239, 6.001], [3.814, 4.537, 5.742], [7.081, 8.792, 10.215], [6.61, 0.942, 9.907], [5.002, 1.686, 6.277], [2.759, 5.348, 6.704], [5.724, 2.92, 5.531], [7.642, 2.822, 11.854], [4.633, 9.809, 10.214], [5.535, 2.342, 15.68], [7.261, 5.457, 11.926], [5.142, 6.931, 12.332], [7.448, 3.324, 9.052], [9.536, 7.214, 13.5], [1.737, 1.59, 8.123], [4.616, 1.568, 11.925], [8.158, 5.497, 5.916], [0.932, 2.723, 5.803], [3.029, 6.828, 6.123], [9.306, 4.869, 9.958], [8.325, 8.951, 11.248], [9.995, 9.21, 8.807], [9.68, 8.788, 10.338], [1.325, 2.463, 11.875], [6.322, 9.556, 6.32], [4.019, 7.942, 6.738], [8.679, 4.283, 8.594], [5.361, 5.748, 10.058], [8.595, 7.779, 12.349], [1.177, 5.092, 6.603], [6.14, 9.698, 7.938], [0.122, 8.522, 5.758], [0.29, 3.342, 12.83], [4.744, 5.787, 8.6], [5.435, 4.437, 5.985], [9.903, 0.354, 8.856], [5.694, 5.605, 11.633], [5.652, 0.36, 5.66], [0.051, 3.935, 6.381], [4.912, 4.295, 12.235], [9.838, 3.474, 7.776], [4.956, 3.102, 9.948], [8.956, 8.503, 7.794], [1.806, 0.01, 10.171], [0.803, 9.425, 14.691], [6.158, 2.346, 9.167], [4.578, 7.365, 8.175], [5.369, 8.294, 5.906], [9.338, 4.465, 5.427], [4.586, 7.884, 13.503], [8.583, 6.984, 5.516], [2.973, 9.179, 6.648], [0.456, 2.195, 10.499], [1.333, 9.26, 6.605], [5.412, 1.902, 7.822], [2.64, 3.342, 11.393], [9.041, 8.372, 6.172], [5.499, 3.956, 15.304], [1.845, 1.586, 6.503], [7.948, -0.249, 12.12], [5.596, 4.886, 7.547], [4.237, 3.076, 11.4], [6.077, 9.891, 9.539], [3.397, 1.702, 6.094], [0.401, 8.127, 13.756], [3.217, 5.222, 8.287], [0.969, 8.95, 8.162], [6.674, 5.241, 5.286], [6.13, 8.044, 23.07], [2.308, 9.498, 15.289], [10.087, 6.305, 23.443], [0.906, 6.238, 19.805], [7.696, 10.018, 18.218], [1.063, 2.606, 19.426], [2.029, 9.802, 23.49], [4.833, 9.793, 23.439], [2.347, 4.546, 21.666], [10.128, 4.557, 21.48], [0.03, 0.269, 14.305], [3.596, 8.108, 17.757], [2.029, 6.296, 23.484], [7.603, 1.047, 21.679], [6.129, 1.044, 23.066], [7.275, 9.798, 23.496], [0.044, 4.405, 19.411], [10.134, 1.048, 21.483], [1.653, 0.88, 17.604], [10.079, 2.809, 23.434], [2.353, 1.046, 21.675], [3.548, 8.928, 12.859], [4.884, 8.038, 21.481], [7.606, 8.051, 21.685], [2.043, 9.357, 17.265], [6.031, 6.307, 19.602], [0.299, 5.749, 15.763], [4.876, 4.543, 21.473], [2.023, 2.8, 23.485], [3.986, 5.213, 17.552], [2.452, 2.719, 17.368], [8.974, 9.756, 19.801], [4.954, 5.691, 15.878], [10.136, 8.062, 21.49], [1.83, 3.264, 15.619], [7.6, 4.552, 21.673], [3.467, 6.295, 21.956], [7.27, 2.798, 23.485], [8.718, 6.301, 21.969], [0.879, 4.55, 23.063], [0.221, 4.071, 14.843], [4.882, 1.04, 21.478], [1.146, 7.483, 17.675], [4.832, 6.289, 23.435], [4.786, 8.044, 19.336], [8.989, 2.81, 19.732], [-0.177, 7.888, 19.403], [7.59, 6.259, 18.341], [4.828, 2.796, 23.432], [5.536, 1.442, 14.373], [0.098, 9.141, 16.203], [0.885, 8.051, 23.073], [0.88, 1.05, 23.068], [3.577, 6.278, 19.813], [3.469, 9.797, 21.962], [7.275, 6.294, 23.494], [8.713, 2.802, 21.96], [6.513, 0.913, 18.893], [10.085, 9.809, 23.454], [3.464, 2.797, 21.955], [4.026, 2.744, 19.622], [9.116, 4.812, 17.96], [3.997, 9.922, 19.775], [8.196, 2.978, 17.77], [8.813, 6.432, 19.939], [6.125, 4.545, 23.061], [0.08, 0.906, 19.291], [8.722, 9.801, 21.974], [2.354, 8.049, 21.678], [4.932, 4.634, 19.298], [0.988, 9.573, 19.212], [8.99, 7.733, 17.786], [6.615, 4.261, 18.277], [9.501, 2.961, 16.024], [6.951, 2.098, 16.5], [8.744, 7.438, 14.943], [8.132, 1.647, 14.051], [4.868, 1.064, 19.572], [4.293, 2.16, 16.786], [3.245, 10.416, 11.548], [9.032, 0.904, 15.456], [1.623, 4.51, 18.081], [9.194, 1.016, 17.77], [10.135, 7.301, 16.347], [6.754, 1.282, 12.635], [7.121, 8.246, 15.374], [4.004, 6.836, 14.647], [2.319, 6.195, 18.355], [6.522, 8.477, 18.54], [7.728, 9.804, 16.182], [8.866, 4.331, 11.781], [5.856, 8.646, 14.197], [1.954, 1.165, 12.561], [6.587, 6.711, 16.454]]}, "run_times": ["melt and quench of 2 cells with the learned potential PET-MAD, 64 runs (166 atoms): 2,154 to 4,766 s each on 4 vCPUs (AMD EPYC, Intel Xeon).", "r²SCAN relaxation, 128 runs (166 atoms): 99 to 749 s each on 16 vCPUs (AMD EPYC, Intel Xeon).", "HSE06 single point, 4 runs (166 atoms): 464 to 892 s each on 16 vCPUs (AMD EPYC, Intel Xeon)."]}